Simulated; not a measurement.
{"formula": "Rb3NaTl2Cl6", "space_group": "C2/m", "property": "spin–orbit splittings at the band edges", "method": {"name": "r²SCAN with spin–orbit coupling", "program": "dft", "known_error": "In our tests on 11 semiconductors with no atom heavier than tellurium, r²SCAN's split-off energies were typically 5% under the measured ones (in Carrier and Wei, arXiv:cond-mat/0403409), while its gaps are usually too narrow, and its spin splittings have had only one test against measurement (Sakano et al., arXiv:1205.3005)."}, "notes": ["The bands, and so the gap, were made self-consistent with spin–orbit coupling, with no atom moved.", "The crystal has an inversion, which with time reversal keeps every level twofold, so no band's spins are split.", "Coordinates of k are in the reciprocal axes of the conventional cell.", "The remaining notes are on the crystal's structure and ground state.", "Without spin–orbit coupling, the gap in r²SCAN+rVV10 of a halide of Tl or Pb is typically about 10% too narrow.", "With spin–orbit coupling a gap in r²SCAN+rVV10 is usually too narrow, so it needn't be nearer the real one than the gap without."], "values": {"r²SCAN_gap_without_the_coupling_eV": 4.11, "r²SCAN_gap_with_the_coupling_eV": 3.91, "valence_top_at": "near k = (0.08, 0, −0.21)", "conduction_bottom_at": "zone-boundary point k = (0, 0, 0.5)", "valence_spin_splitting_meV": 0, "valence_spin_splitting_coefficient_α_eV_Å": 0, "conduction_spin_splitting_meV": 0, "conduction_spin_splitting_coefficient_α_eV_Å": 0}, "structure": {"cell": {"a": 7.825, "b": 13.485, "c": 7.663, "beta": 109.89}, "sites": [["Rb", "2a", 0, 0, 0], ["Rb", "4g", 0, 0.3255, 0], ["Na", "2d", 0, 0.5, 0.5], ["Tl", "4h", 0, 0.164, 0.5], ["Cl", "4i", 0.27, 0, 0.7368], ["Cl", "8j", 0.2303, 0.3451, 0.7289]], "relaxed_in": "r²SCAN+rVV10", "starting_structure": "a calculated one from the Alexandria database"}, "ground_state": {"method": "r²SCAN+rVV10", "program": "dft", "energy_above_hull_meV_per_atom": 37, "magnetic_order": "none"}, "notes_on_the_results": {"notes": ["Without the coupling, neither edge is a threefold level that lies clear of the other bands, so no split-off energy is given."]}, "run_times": {"this_property": ["r²SCAN single point (12 atoms, 3×3×3 k-mesh): 9 s on 4 vCPUs (Intel Xeon).", "r²SCAN single point (12 atoms, 5×5×5 k-mesh): 8 s on 16 vCPUs (Intel Xeon).", "r²SCAN single point with band energies (12 atoms, 3×3×3 k-mesh, bands at 80 k-points): 5 s on 16 vCPUs (AMD EPYC).", "r²SCAN single point with band energies, 2 runs (12 atoms, 3×3×3 k-mesh): 11 s (bands at 11 k-points) and 12 s (bands at 19 k-points) on 4 vCPUs (Intel Xeon).", "r²SCAN+SOC single point with band energies (12 atoms, 3×3×3 k-mesh, with a search for the band edges over many further k-points): 23 s on 16 vCPUs (Intel Xeon).", "Together these used 12 vCPU-minutes."]}}